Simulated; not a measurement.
{"formula": "Y4NiRh3", "space_group": "Pmmm", "property": "optical response and colour of a metal", "method": {"name": "r²SCAN", "program": "dft", "known_error": "In our tests on 21 metals, its reflectance near 633 nm missed the measured one by 4 percentage points in the median, but by 19 to 28 in copper, TiN and AuAl₂, and in an earlier test by 38 in VN."}, "notes": ["The spectrum is that of independent particles, without local fields or spin–orbit coupling. The free electrons' damping isn't calculated, but taken as 0.1 eV. The transitions between bands are smeared by 0.1 eV, and their lifetimes, which would smooth peaks and dips, are left out.", "A reflectance is a flat surface's at normal incidence, and the colour is that of its mirror reflection in daylight. They and ε are means over polarisations. The film is free-standing and has that mean ε, and the sunlight is AM1.5G. The sphere is far smaller than the wavelength, and a value for a range is a mean over photon energy. The dip is the lowest clear local minimum from 390 to 750 nm, and its place is only rough.", "The lowest plasmon is taken as the first energy at which ε₁ rises through zero with an ε₂ under 2, or under 5 if that zero is sharp. The strongest peak of energy loss can lie far higher. Over 8 eV ε₁ often grazes zero, so the plasmon can be many eV wide, and another zero could have counted. Its energy hasn't been tested against measurement."], "structure": {"cell": {"a": 3.383, "b": 4.833, "c": 9.667}, "sites": [["Y", "1a", 0, 0, 0], ["Y", "1c", 0, 0, 0.5], ["Y", "2r", 0, 0.5, 0.2478], ["Ni", "1f", 0.5, 0.5, 0], ["Rh", "1h", 0.5, 0.5, 0.5], ["Rh", "2s", 0.5, 0, 0.2498]], "relaxed_in": "r²SCAN", "starting_structure": "a calculated one from the Alexandria database"}, "values": {"unscreened_plasma_energy_of_free_electrons_eV": 4.64, "least_unscreened_plasma_energy_over_polarisations_eV": 3.91, "polarisation_of_plasmon_and_onset": "along b", "lowest_plasmon_eV": 11.37, "interband_onset_eV": null, "reflectance_percent": {"450 nm": 38, "550 nm": 42, "633 nm": 54, "650 nm": 56}, "permittivity_at_633_nm": {"ε1": -4.5, "ε2": 9.5}, "dip_in_reflectance": {"wavelength_nm": 490, "reflectance_percent": 36}, "interband_ε2": {"0.5 eV": 78, "0.75 eV": 40, "1 eV": 27, "1.25 eV": 20, "1.5 eV": 15, "2 eV": 9.0, "3 eV": 9.7, "5 eV": 8.6}, "plasmonic_quality_−ε1/ε2_at_633_nm": 0.47, "colour_CIELAB": {"L*": 72, "a*": 8, "b*": 7, "C*": 11}, "sunlight_absorbed_by_an_opaque_piece_percent": 40, "daylight_through_a_10_nm_film_percent": 45, "width_of_hyperbolic_range_eV": 0.0, "absorption_of_a_small_sphere_in_water_um2_per_um3": {"400 to 700 nm": 23, "700 to 1350 nm": 6.3}, "mean_interband_ε2_from_800_to_2500_nm": 32}, "ground_state": {"method": "r²SCAN", "program": "dft", "energy_above_hull_meV_per_atom": 18, "magnetic_order": "none"}, "notes_on_the_results": {"notes": ["The free electrons' plasma energy is 4.64 eV (3.9 along a, 5.1 along b and 4.8 along c). The plasmon is given for light polarised along b, where the crystal conducts best. That polarisation's ε₁ first rises through zero at 2.38 eV, but with an ε₂ of 7.5 that is too damped to count as a plasmon. The lowest zero that is sharp, or has little loss, is the plasmon at 11.37 eV.", "Up to 8 eV, the mean ε₂ of the transitions between bands has a local peak of 11 at 4.3 eV. For light polarised along b, the ε₂ of the transitions between bands is already over 1 at 0.3 eV, the lowest energy that is looked at, so no onset is given. A clear window, in which it stays under 1 just above the plasmon, is looked for only where the plasmon lies under 5 eV.", "Between 0.5 and 5 eV, a small sphere of it in water absorbs with its most prominent peak at 2.28 eV, where its cross-section for each volume is 27 μm² per μm³ and ε is −1.5 + 8.1i for the polarisation that absorbs most. By 5 eV that cross-section has risen further, to 55. The sphere's plasmon needs ε₁ near −3.5 and a small ε₂.", "From 4.36 eV to 4.64 eV, ε₁ is negative for one polarisation and positive for another, and that is the widest of several such stretches. But to count as hyperbolic it has to be larger in size than ε₂ in both, and no such range is 0.05 eV wide. Within that stretch it comes nearest at 4.47 eV, where ε is −0.94 + 11i along a, −0.08 + 11i along b and 0.85 + 11i along c."]}, "run_times": {"this_property": ["r²SCAN single point with independent-particle optics (8 atoms, 378 k-points, 86 empty bands): 14 min on 16 vCPUs (AMD EPYC)."]}}